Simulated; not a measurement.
{"formula": "Mg3HfPd4", "space_group": "I4/mmm", "property": "electric field gradients and quadrupole couplings", "method": {"name": "r²SCAN", "program": "our DFT code", "known_error": "In our tests on 74 crystals, 83 quadrupole couplings of various elements lay typically 10% from the measured ones, and within 25% four times in five, though small ones can be far off."}, "notes": ["The gradients are for atoms at rest. Vzz is the tensor's principal value of largest size. A coupling is the size of eQVzz/h, for the isotope's tabulated quadrupole moment Q (Stone, IAEA, INDC(NDS)-0833, 2021). A site's number counts its element's sites in the structure's order.", "Spin–orbit coupling is left out, which can move the gradients at and beside Hf. In our tests it moved some heavy elements' by next to nothing, and Bi's in Bi₂Se₃ by over half.", "The gradient at Pd is what is left of large parts that cancel. In our repeats of gradients over 0.3 × 10²¹ V/m² that passed our other checks, our DFT code's and VASP's sizes differed by over a quarter at 3 of 36 sites of Pd and 12 of 55 of Pt."], "caution": "Some of these results are doubtful; see the notes after them.", "values": {"sites": {"Mg1": {"Vzz_1e21_V_per_m2": 0.21, "asymmetry": 0.0, "Vzz_axis": "along c", "isotope": "25Mg", "quadrupole_coupling_size_MHz": 1.0, "highest_NQR_line_MHz": 0.3}, "Mg2": {"Vzz_1e21_V_per_m2": -0.09, "asymmetry": 0.0, "Vzz_axis": "along c", "isotope": "25Mg", "quadrupole_coupling_size_MHz": 0.451, "highest_NQR_line_MHz": 0.135}, "Hf": {"Vzz_1e21_V_per_m2": 0.97, "asymmetry": 0.0, "isotope": "177Hf", "quadrupole_coupling_size_MHz": 79.4, "highest_NQR_line_MHz": 17.0}, "Pd": {"Vzz_1e21_V_per_m2": 3.55, "asymmetry": 0.36, "isotope": "105Pd", "quadrupole_coupling_size_MHz": 56.7, "highest_NQR_line_MHz": 16.6}}}, "structure": {"cell": {"a": 4.541, "c": 12.769}, "sites": [["Mg", "2a", 0, 0, 0], ["Mg", "4e", 0, 0, 0.245], ["Hf", "2b", 0, 0, 0.5], ["Pd", "8g", 0, 0.5, 0.1248]], "relaxed_in": "r²SCAN", "starting_structure": "a guess, made by putting other elements into another crystal's structure, and relaxing or resizing it with learned potentials"}, "ground_state": {"method": "r²SCAN", "program": "our DFT code", "energy_above_hull_meV_per_atom": 8, "magnetic_order": "none"}, "notes_on_the_results": {"notes": ["At Mg2, a coarser mesh of k-points changes the gradient by 20%.", "At Hf and Pd, a coarser mesh of k-points may change the gradient by up to a quarter, or by 0.04 × 10²¹ V/m² where it is small.", "The remaining notes are on the crystal's structure and ground state.", "Learned potentials relaxed some other structures of this formula and put them higher, and DFT didn't calculate them, so one may still be lower."]}, "run_times": {"this_property": ["Our DFT code, r²SCAN single point with electric field gradients (8 atoms, 3,087 k-points): 13 s on 16 vCPUs (AMD EPYC).", "Our DFT code, r²SCAN single point with electric field gradients (8 atoms, 1,600 k-points): 23 s on 4 vCPUs (AMD EPYC).", "Together these used 5.0 vCPU-minutes."]}}